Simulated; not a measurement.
{"formula": "C10H18O4Pb", "space_group": "P-1", "property": "electric field gradients and quadrupole couplings", "method": {"name": "r²SCAN+rVV10", "program": "dft", "known_error": "In our tests on 74 crystals, 83 quadrupole couplings of various elements lay typically 10% from the measured ones, and within 25% four times in five, though small ones can be far off."}, "notes": ["The gradients are for atoms at rest. Vzz is the tensor's principal value of largest size. A coupling is the size of eQVzz/h, for the isotope's tabulated quadrupole moment Q (Stone, IAEA, INDC(NDS)-0833, 2021). A site's number counts its element's sites in the structure's order.", "Spin–orbit coupling is left out, which can move the gradients at and beside Pb. In our tests it moved some heavy elements' by next to nothing, and Bi's in Bi₂Se₃ by over half.", "We haven't compared a gradient at Pb with measurement, so the known error doesn't cover it.", "Our tests had no ²H. Where water or a CH₃, NH₃ or NH₄ group turns, a measured coupling is an average, and can be far smaller.", "The remaining notes are on the crystal's structure and ground state.", "The gap in r²SCAN+rVV10 is typically 20 to 30% too narrow, by our tests.", "With spin–orbit coupling a gap in r²SCAN+rVV10 is usually too narrow, so it needn't be nearer the real one than the gap without."], "caution": "Some of these results are doubtful; see the notes after them.", "values": {"sites": {"Pb": {"Vzz_1e21_V_per_m2": -24.5, "asymmetry": 0.41}, "H1": {"Vzz_1e21_V_per_m2": 2.83, "asymmetry": 0.02, "isotope": "2H", "quadrupole_coupling_size_MHz": 0.195, "highest_NQR_line_MHz": 0.148}, "H2": {"Vzz_1e21_V_per_m2": 2.75, "asymmetry": 0.02, "isotope": "2H", "quadrupole_coupling_size_MHz": 0.19, "highest_NQR_line_MHz": 0.144}, "H3": {"Vzz_1e21_V_per_m2": 2.79, "asymmetry": 0.03, "isotope": "2H", "quadrupole_coupling_size_MHz": 0.193, "highest_NQR_line_MHz": 0.146}, "H4": {"Vzz_1e21_V_per_m2": 2.71, "asymmetry": 0.04, "isotope": "2H", "quadrupole_coupling_size_MHz": 0.187, "highest_NQR_line_MHz": 0.142}, "H5": {"Vzz_1e21_V_per_m2": 2.74, "asymmetry": 0.02, "isotope": "2H", "quadrupole_coupling_size_MHz": 0.19, "highest_NQR_line_MHz": 0.143}, "H6": {"Vzz_1e21_V_per_m2": 2.72, "asymmetry": 0.02, "isotope": "2H", "quadrupole_coupling_size_MHz": 0.188, "highest_NQR_line_MHz": 0.142}, "H7": {"Vzz_1e21_V_per_m2": 2.8, "asymmetry": 0.02, "isotope": "2H", "quadrupole_coupling_size_MHz": 0.194, "highest_NQR_line_MHz": 0.146}, "H8": {"Vzz_1e21_V_per_m2": 2.79, "asymmetry": 0.03, "isotope": "2H", "quadrupole_coupling_size_MHz": 0.193, "highest_NQR_line_MHz": 0.146}, "H9": {"Vzz_1e21_V_per_m2": 2.76, "asymmetry": 0.04, "isotope": "2H", "quadrupole_coupling_size_MHz": 0.191, "highest_NQR_line_MHz": 0.145}, "H10": {"Vzz_1e21_V_per_m2": 2.71, "asymmetry": 0.02, "isotope": "2H", "quadrupole_coupling_size_MHz": 0.187, "highest_NQR_line_MHz": 0.141}, "H11": {"Vzz_1e21_V_per_m2": 2.73, "asymmetry": 0.02, "isotope": "2H", "quadrupole_coupling_size_MHz": 0.188, "highest_NQR_line_MHz": 0.142}, "H12": {"Vzz_1e21_V_per_m2": 2.72, "asymmetry": 0.02, "isotope": "2H", "quadrupole_coupling_size_MHz": 0.188, "highest_NQR_line_MHz": 0.142}, "H13": {"Vzz_1e21_V_per_m2": 2.8, "asymmetry": 0.03, "isotope": "2H", "quadrupole_coupling_size_MHz": 0.193, "highest_NQR_line_MHz": 0.146}, "H14": {"Vzz_1e21_V_per_m2": 2.67, "asymmetry": 0.02, "isotope": "2H", "quadrupole_coupling_size_MHz": 0.185, "highest_NQR_line_MHz": 0.14}, "H15": {"Vzz_1e21_V_per_m2": 2.64, "asymmetry": 0.03, "isotope": "2H", "quadrupole_coupling_size_MHz": 0.182, "highest_NQR_line_MHz": 0.138}, "H16": {"Vzz_1e21_V_per_m2": 2.75, "asymmetry": 0.02, "isotope": "2H", "quadrupole_coupling_size_MHz": 0.19, "highest_NQR_line_MHz": 0.144}, "H17": {"Vzz_1e21_V_per_m2": 2.76, "asymmetry": 0.04, "isotope": "2H", "quadrupole_coupling_size_MHz": 0.191, "highest_NQR_line_MHz": 0.145}, "H18": {"Vzz_1e21_V_per_m2": 2.81, "asymmetry": 0.02, "isotope": "2H", "quadrupole_coupling_size_MHz": 0.194, "highest_NQR_line_MHz": 0.147}, "C1": {"Vzz_1e21_V_per_m2": -0.43, "asymmetry": 0.86}, "C2": {"Vzz_1e21_V_per_m2": 0.38, "asymmetry": 0.38}, "C3": {"Vzz_1e21_V_per_m2": 4.19, "asymmetry": 0.44}, "C4": {"Vzz_1e21_V_per_m2": -0.37, "asymmetry": 0.68}, "C5": {"Vzz_1e21_V_per_m2": 0.77, "asymmetry": 1.0}, "C6": {"Vzz_1e21_V_per_m2": 4.14, "asymmetry": 0.47}, "C7": {"Vzz_1e21_V_per_m2": 0.81, "asymmetry": 0.78}, "C8": {"Vzz_1e21_V_per_m2": 0.38, "asymmetry": 0.18}, "C9": {"Vzz_1e21_V_per_m2": -0.43, "asymmetry": 0.65}, "C10": {"Vzz_1e21_V_per_m2": -0.77, "asymmetry": 0.53}, "O1": {"Vzz_1e21_V_per_m2": -12.6, "asymmetry": 0.55, "Vzz_axis": "at 89° to its shortest bond (to C)", "isotope": "17O", "quadrupole_coupling_size_MHz": 7.83, "highest_NQR_line_MHz": 2.23}, "O2": {"Vzz_1e21_V_per_m2": -10.4, "asymmetry": 0.66, "Vzz_axis": "at 83° to its shortest bond (to C)", "isotope": "17O", "quadrupole_coupling_size_MHz": 6.43, "highest_NQR_line_MHz": 1.8}, "O3": {"Vzz_1e21_V_per_m2": -11.3, "asymmetry": 0.74, "Vzz_axis": "at 90° to its shortest bond (to C)", "isotope": "17O", "quadrupole_coupling_size_MHz": 7.0, "highest_NQR_line_MHz": 1.93}, "O4": {"Vzz_1e21_V_per_m2": -10.1, "asymmetry": 0.92, "Vzz_axis": "at 86° to its shortest bond (to C)", "isotope": "17O", "quadrupole_coupling_size_MHz": 6.25, "highest_NQR_line_MHz": 1.67}}}, "structure": {"cell": {"a": 4.59, "b": 7.12, "c": 17.781, "alpha": 91.51, "beta": 95.51, "gamma": 90.38}, "sites": [["Pb", "2i", 0.2229, 0.2568, 0.0411], ["H", "2i", 0.0365, 0.7001, 0.4895], ["H", "2i", 0.0747, 0.1305, 0.3128], ["H", "2i", 0.1436, 0.13, 0.458], ["H", "2i", 0.1422, 0.8556, 0.2275], ["H", "2i", 0.2017, 0.3621, 0.3155], ["H", "2i", 0.2127, 0.5406, 0.6092], ["H", "2i", 0.1772, 0.863, 0.3721], ["H", "2i", 0.2631, 0.3662, 0.4616], ["H", "2i", 0.2683, 0.5365, 0.7553], ["H", "2i", 0.2633, 0.6212, 0.2295], ["H", "2i", 0.2662, 0.2658, 0.6966], ["H", "2i", 0.3354, 0.7743, 0.6114], ["H", "2i", 0.3214, 0.6346, 0.3769], ["H", "2i", 0.3278, 0.3011, 0.8445], ["H", "2i", 0.4102, 0.7617, 0.7552], ["H", "2i", 0.3996, 0.0363, 0.6993], ["H", "2i", 0.4185, 0.0584, 0.8413], ["H", "2i", 0.4818, 0.1757, 0.5761], ["C", "2i", 0.0024, 0.2766, 0.3155], ["C", "2i", 0.0687, 0.2755, 0.4587], ["C", "2i", 0.0786, 0.7268, 0.8281], ["C", "2i", 0.1381, 0.6866, 0.6114], ["C", "2i", 0.2034, 0.6842, 0.7544], ["C", "2i", 0.2829, 0.7668, 0.0883], ["C", "2i", 0.3378, 0.7678, 0.2295], ["C", "2i", 0.3797, 0.7829, 0.3727], ["C", "2i", 0.4679, 0.1838, 0.6982], ["C", "2i", 0.4925, 0.7989, 0.1582], ["O", "2i", 0.1741, 0.6056, 0.0742], ["O", "2i", 0.1779, 0.2098, 0.1728], ["O", "2i", 0.215, 0.9027, 0.0452], ["O", "2i", 0.2282, 0.6958, 0.8904]], "relaxed_in": "r²SCAN+rVV10", "starting_structure": "a measured one from the Crystallography Open Database"}, "ground_state": {"method": "r²SCAN+rVV10", "program": "dft", "energy_above_hull_meV_per_atom": 60, "magnetic_order": "none"}, "notes_on_the_results": {"notes": ["By Löwdin's projections, O1's p orbital along the axis of Vzz holds 1.82 electrons, and the two across it 1.51 each on average; O2's p orbital along the axis of Vzz holds 1.76 electrons, and the two across it 1.52 each on average; O3's p orbital along the axis of Vzz holds 1.78 electrons, and the two across it 1.52 each on average. These counts move charge from anions to cations, so they compare only between sites with like neighbours, and to about 0.03 electron. In our tests such counts followed large changes of a gradient, but not always those of about 10%.", "Where the asymmetry is near 1, Vzz's sign and axis say little.", "The remaining notes are on the crystal's structure and ground state.", "Its volume ends 5% smaller than in the measured structure from which it began. The calculation leaves out thermal and zero-point expansion."]}, "run_times": {"this_property": ["r²SCAN+rVV10 single point with electric field gradients (66 atoms, 80 k-points): 24 s on 16 vCPUs (AMD EPYC).", "r²SCAN+rVV10 single point (66 atoms, 80 k-points): 59 s on 16 vCPUs (AMD EPYC).", "Together these used 22 vCPU-minutes."]}}